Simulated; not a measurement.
{"property": "adsorption energy", "adsorbate": "BH3", "adsorbate_name": "borane", "adsorbate_formula": "H3B", "surface": "Ir(111), with a quarter layer of O in fcc hollows (2×2)", "series": ["Adsorption of compounds of B on Ir(111), with a quarter layer of O in fcc hollows (2×2), changing the ligands", "Adsorption of the compounds MH3 on Ir(111), with a quarter layer of O in fcc hollows (2×2), changing the central atom M"], "definition": "The energy of the slab with one adsorbate, less those of the relaxed clean slab and the free adsorbate, so that a negative one means binding. It has no zero-point, thermal or spin–orbit term.", "method": "Plane-wave PAW DFT, with a dipole correction and Gaussian smearing of 0.2 eV, extrapolated to none. r²SCAN+rVV10 relaxed the slabs at a cutoff of 570 eV with a shifted 2×2 mesh, and their energies are single points with a shifted 3×3 mesh. rev-vdW-DF2, vdW-DF2 and RPBE each relaxed the lowest structure and its references again, with no search of its own (so a looser form may be lower in it) and with the slab scaled to its own lattice, at 510 eV (570 for vdW-DF2). The free adsorbate is in a box, at Γ with 0.01 eV of smearing. The DFT code's cutoffs are the middle of a smooth edge, and its single points have its search for lower electronic states. The slab's runs have no spin.", "slab": "The slab was cut from the bulk crystal, with 4 atomic layers. The lowest 2 are held at the bulk's places. Its cell has 64 Ir and 4 O, and one adsorbate on one side, which is 0.98 per nm².", "search": "The learned potential PET-MAD with D3 and another learned potential proposed poses from 208 starts and 48 further moves. DFT took a few steps in 9 trials, and went on to relax 3. The search was for the whole molecule, and didn't look for its reactions, whose products may lie much lower. Starts were put in contact, so a barrier may lie between the gas and a structure here.", "known_errors": "This sort of face wasn't checked against measurements. On others r²SCAN+rVV10 mostly bound small adsorbates too strongly, with mean errors of 23% for atoms, radicals and CO on bare metals, 31% for other molecules there and 41% on bare conducting compounds. Against the RPA on its own structures, on Cu, Ru, Mo and TiN, r²SCAN+rVV10 bound molecules more strongly by 0.42 eV on average (44%, in 38 cases), and atoms and radicals by 0.45 eV (12%, in 17). rev-vdW-DF2 did so by 21% and 13%. In 70 random cases, two searches that were at least as thorough as this one differed by over 0.05 eV in five (by up to 1.2 eV, or about 50%), and in a sixth only one of them found a minimum with the molecule whole. So a lower structure is missed in a few per cent or more. In 25 cases, 1.3 to 2 times the area moved the energy by 0.02 eV on average (1%), and 0.19 at most. On ten metallic faces two more held layers moved CO's and O's energies by 0.06 eV on average (2%), and by 0.13 at most. ", "notes": ["The energies count from a single molecule, but its vapour can be largely dimers or larger clusters, from which it would bind less strongly."], "adsorption_energy_eV": {"r²SCAN+rVV10": -1.9, "rev-vdW-DF2": -1.61, "vdW-DF2": -0.54, "RPBE": -1.13}, "agreement": "The 4 functionals agree on the sign. They span 1.36 eV, or 72% of r²SCAN+rVV10's value.", "the_same_from_half_of_B2H6_eV": {"r²SCAN+rVV10": -0.82, "rev-vdW-DF2": -0.59, "vdW-DF2": 0.17, "RPBE": -0.16}, "lower_product_from_another_start": {"about": "So in r²SCAN+rVV10 the whole adsorbate is at best metastable. The barrier to this wasn't calculated and may be high, and other products may lie lower.", "binding": "It is split into B (bonded to the surface's Ir and O), 2 × H (bonded to the surface's Ir) and OH (with O from the slab, with no bond to the surface). Within the adsorbate 3 B–H bonds opened. Within the slab 3 Ir–O bonds opened.", "energy_from_the_same_zero_eV": {"r²SCAN+rVV10": -4.79, "rev-vdW-DF2": -4.44, "vdW-DF2": -2.97, "RPBE": -4.05}}, "log10_of_the_desorption_rate_per_s": {"about": "Only an estimate, which takes the binding energy for the barrier. Its prefactor of 1e15 per second is assumed, and could be off by two or three powers of ten. Each 0.1 eV of error in the energy is about another, and r²SCAN+rVV10 mostly binds too strongly, so the true rate is probably higher, and may lie outside the range. A reaction may come first.", "150 °C": {"r²SCAN+rVV10": -8, "range_over_the_functionals": [-8, 9]}, "300 °C": {"r²SCAN+rVV10": -2, "range_over_the_functionals": [-2, 10]}}, "in_r²SCAN+rVV10": {"geometry": {"about": "A bond here is a distance within 0.4 Å of the sum of two covalent radii, or 0.3 Å with H.", "binding": "Its B is bonded to 3 Ir of the surface; 2 of its H are each bonded to 1 Ir of the surface.", "bonds_to_the_surface": {"adsorbate B (which had bonds to 3 H) to surface Ir (which had 1 O among its neighbours)": {"ang": [2.06, 2.24, 2.25], "bond_index_ICOBI": [0.68, 0.33, 0.33]}, "adsorbate H (which had bonds to 1 B) to surface Ir (which had 1 O among its neighbours)": {"ang": [1.68, 1.68], "bond_index_ICOBI": [0.28, 0.28]}}, "height_of_its_lowest_B_over_the_outermost_O_ang": 0.45, "its_most_changed_bonds_free_and_adsorbed_ang": {"B–H": [[1.19, 1.375], [1.191, 1.374], [1.19, 1.199]]}, "angles_free_and_adsorbed_deg": {"at its bonded B": [[120.0, 120.0, 120.0], [95.4, 95.5, 100.6]]}, "largest_move_in_the_slab_but_for_H_ang": {"O": 0.18}, "shortest_distance_to_its_periodic_images_ang": 8.73}, "parts_of_the_energy_eV": {"straining_the_slab": 0.45, "straining_the_adsorbate": 2.78, "joining_the_two_in_those_shapes": -5.13}, "rVV10's_term_within_the_whole_eV": -0.22, "bader_charges_e": {"net_on_the_adsorbate's_atoms": 0.2, "at_its_closest_bonds_before_and_after": {"adsorbate H (which had bonds to 1 B)": [-0.64, -0.3], "adsorbate B (which had bonds to 3 H)": [1.93, 1.31], "surface Ir (which had 1 O among its neighbours)": [0.23, 0.05]}}, "dipole_of_the_free_adsorbate_debye": 0.0, "work_function_clean_and_covered_eV": [5.76, 5.43], "d_band_centre_of_the_clean_site_from_the_fermi_level_eV": {"Ir": -2.51}, "vibrations": {"about": "Harmonic and unscaled. The slab is fixed. Modes against the surface are rough, and those under 100 cm⁻¹ aren't listed.", "free_per_cm": [2690, 2689, 2552, 1195, 1195, 1156], "adsorbed_per_cm": [2570, 1803, 1795, 1517, 1506, 734, 653, 601, 568, 416, 387, 303], "change_of_zero_point_energy_on_adsorption_eV": 0.09}, "structure": {"about": "In Å, from the slab's nearest atom, with z along the outward normal.", "cell_ang": [[10.844, 0.0, 0.0], [-5.422, 9.391, 0.0], [0.0, 0.0, 25.0]], "adsorbate": ["B 0.22 -1.65 1.50", "H 0.55 -1.84 2.64", "H 0.00 -0.31 1.65", "H -1.06 -2.14 1.65"], "nearest_atoms_of_the_slab": ["Ir 0.00 0.00 0.00", "Ir -1.32 -2.29 0.00", "Ir 1.34 -2.30 -0.10", "O -2.88 -3.17 1.03", "O -0.01 1.79 1.03", "O 2.79 -3.14 1.10", "Ir -0.01 -4.68 -0.23", "Ir 2.72 0.06 -0.23", "Ir -2.75 0.06 -0.22", "Ir -2.73 -4.75 -0.17", "Ir 1.42 2.45 -0.17", "Ir -1.46 2.46 -0.16", "Ir -4.19 -2.26 -0.16", "Ir 0.00 -1.52 -2.35"]}}, "as_the_other_functionals_relaxed_it": {"rev-vdW-DF2": {"lattice_longer_by_percent": 0.6, "bond_from_its_B_to_Ir_ang": 2.08}, "vdW-DF2": {"lattice_longer_by_percent": 4.0, "bond_from_its_B_to_Ir_ang": 2.13}, "RPBE": {"lattice_longer_by_percent": 1.4, "bond_from_its_B_to_Ir_ang": 2.08}}, "orbital_levels_from_the_vacuum_eV": {"about": "An empty level within 1.2 eV of the vacuum is left out.", "r²SCAN+rVV10": {"free_adsorbate": {"highest_filled": -8.79, "lowest_empty": -2.52}}}, "runs_below": "They are those on the slab with its adsorbate, and any that ran out of memory. The references' had like inputs, and are left out with their warnings. The first steps were stopped after six on purpose, which the DFT code can call a failure.", "run_times": ["relaxations with a learned potential, and not DFT (72 atoms): 24 s on one shared H100.", "search for poses with the learned potential PET-MAD-S 1.6.0 and D3 (72 atoms): 962 s on 16 vCPUs (AMD EPYC).", "r²SCAN+rVV10 first steps from several poses in the DFT code, 3 runs (72 atoms): 524 to 1,397 s each on 8 vCPUs (Intel Xeon).", "r²SCAN+rVV10 relaxation, 2 runs (72 atoms): 191 to 591 s each on 8 vCPUs (AMD EPYC, Intel Xeon).", "r²SCAN+rVV10 forces at displaced structures, for vibrations, in the DFT code (72 atoms): 2,365 s on 8 vCPUs (Intel Xeon).", "r²SCAN+rVV10 single point, 2 runs (72 atoms): 674 to 887 s each on 8 vCPUs (AMD EPYC, Intel Xeon).", "rev-vdW-DF2 relaxation, 2 runs (72 atoms): 120 to 165 s each on 8 vCPUs (AMD EPYC).", "rev-vdW-DF2 single point, 2 runs (72 atoms): 142 to 158 s each on 8 vCPUs (AMD EPYC).", "vdW-DF2 relaxation, 2 runs (72 atoms): 160 to 287 s each on 8 vCPUs (AMD EPYC).", "vdW-DF2 single point, 2 runs (72 atoms): 104 to 118 s each on 8 vCPUs (AMD EPYC).", "RPBE relaxation, 2 runs (72 atoms): 72 to 99 s each on 8 vCPUs (AMD EPYC).", "RPBE single point, 2 runs (72 atoms): 82 to 147 s each on 8 vCPUs (AMD EPYC)."]}